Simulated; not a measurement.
{"formula": "NbV5Mo2", "space_group": "I4/mmm", "property": "optical response and colour of a metal", "method": {"name": "r²SCAN", "program": "dft", "known_error": "In our tests on 21 metals, its reflectance near 633 nm missed the measured one by 4 percentage points in the median, but by 19 to 28 in copper, TiN and AuAl₂, and in an earlier test by 38 in VN."}, "notes": ["The spectrum is that of independent particles, without local fields or spin–orbit coupling. The free electrons' damping isn't calculated, but taken as 0.1 eV. The transitions between bands are smeared by 0.1 eV, and their lifetimes, which would smooth peaks and dips, are left out.", "A reflectance is a flat surface's at normal incidence, and the colour is that of its mirror reflection in daylight. They and ε are means over polarisations. The film is free-standing and has that mean ε, and the sunlight is AM1.5G. The sphere is far smaller than the wavelength, and a value for a range is a mean over photon energy. The dip is the lowest clear local minimum from 390 to 750 nm, and its place is only rough.", "These are the figures of the magnetic order that is given, and can change much with that order. The plasma energy and colour can be far off if the moments are false.", "The lowest plasmon is taken as the first energy at which ε₁ rises through zero with an ε₂ under 2, or under 5 if that zero is sharp. The strongest peak of energy loss can lie far higher. Over 8 eV ε₁ often grazes zero, so the plasmon can be many eV wide, and another zero could have counted. Its energy hasn't been tested against measurement.", "The remaining notes are on the crystal's structure and ground state.", "r²SCAN can give a metal moments that are too large, or that the real one lacks, and can choose the wrong order."], "values": {"unscreened_plasma_energy_of_free_electrons_eV": 6.89, "polarisation_of_plasmon_and_onset": "none, as they are those of the mean ε", "lowest_plasmon_eV": 10.9, "interband_onset_eV": null, "reflectance_percent": {"450 nm": 54, "550 nm": 58, "633 nm": 59, "650 nm": 59}, "permittivity_at_633_nm": {"ε1": -1.1, "ε2": 27}, "dip_in_reflectance": {"wavelength_nm": 430, "reflectance_percent": 53}, "interband_ε2": {"0.5 eV": 84, "0.75 eV": 43, "1 eV": 30, "1.25 eV": 26, "1.5 eV": 25, "2 eV": 26, "3 eV": 22, "5 eV": 13}, "plasmonic_quality_−ε1/ε2_at_633_nm": 0.04, "colour_CIELAB": {"L*": 81, "a*": -1, "b*": 4, "C*": 4}, "sunlight_absorbed_by_an_opaque_piece_percent": 34, "daylight_through_a_10_nm_film_percent": 17, "width_of_hyperbolic_range_eV": 0.0, "absorption_of_a_small_sphere_in_water_um2_per_um3": {"400 to 700 nm": 11, "700 to 1350 nm": 4.4}, "mean_interband_ε2_from_800_to_2500_nm": 36}, "structure": {"cell": {"a": 6.143, "c": 6.138}, "sites": [["Nb", "2a", 0, 0, 0], ["V", "2b", 0, 0, 0.5], ["V", "8f", 0.25, 0.25, 0.25], ["Mo", "4c", 0, 0.5, 0]], "relaxed_in": "r²SCAN", "starting_structure": "a calculated one from the Alexandria database"}, "ground_state": {"method": "r²SCAN", "program": "dft", "energy_above_hull_meV_per_atom": 63, "magnetic_order": "ferromagnetic"}, "notes_on_the_results": {"notes": ["The mean ε₁ first rises through zero at 2.67 eV, but with an ε₂ of 21 that is too damped to count as a plasmon. The lowest zero that is sharp, or has little loss, is the plasmon at 10.90 eV.", "Up to 8 eV, the mean ε₂ of the transitions between bands has a local peak of 26 at 3.4 eV. It is already over 1 at 0.3 eV, the lowest energy that is looked at, so no onset is given. A clear window, in which it stays under 1 just above the plasmon, is looked for only where the plasmon lies under 5 eV.", "At 633 nm, by axis, ε is −1.8 + 27i across c and 0.32 + 26i along c.", "The absorption of a small sphere of it in water has no strong, clear peak between 0.5 and 5 eV, but rises to 27 μm² per μm³ by 5 eV. The sphere's plasmon needs ε₁ near −3.5 and a small ε₂.", "From 1.91 eV to 2.04 eV, ε₁ is negative for one polarisation and positive for another. But to count as hyperbolic it has to be larger in size than ε₂ in both, and no such range is 0.05 eV wide. Within that stretch it comes nearest at 1.96 eV, where ε is −1.8 + 27i across c and 0.32 + 26i along c."]}, "run_times": {"this_property": ["r²SCAN single point with independent-particle optics (8 atoms, 768 k-points, 384-point k-mesh for the optics, 133 bands, k·p interpolation between the k-points, spin-polarised): 3.0 min on 4 vCPUs (Intel Xeon)."]}}